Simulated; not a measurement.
{"series": "The residual resistivity of carbides with H on sites of C, about 6 for each 100 of all the crystal's sites", "what_changes": "the host", "about": "These values are gathered from the members' own records, and the series may have further members that aren't given here. A pair of members is compared in the methods that have both. The methods disagree on it if two put it in opposite orders, each by more than any stated margin, and it's otherwise too close to tell if one is within that margin. Signs are counted likewise. A percentage is null where the mean size is within the margin. Agreement between methods doesn't show that they're right.", "quantities": [{"quantity": "the residual resistivity, in µΩ·cm", "methods_and_checks": ["The Kubo–Greenwood formula on plane-wave DFT in VASP, with our own extrapolation from an added scattering rate η to none, in three random supercells of about 200 sites, with their atoms at rest after relaxations by a learned potential and then PBEsol. The cells' scatter leaves a value unsure by several per cent or more, in all the methods alike, so close members' order is unsure. We didn't calculate whether a crystal would hold so much disorder. We compared about 680 of our results with about 3 defects for each 100 sites, in PBEsol, with the dilute limit by another method and program, which they needn't match exactly. In hosts with ample carriers, about 530 defects with no spin gave a median of 0.99 times that limit, with four fifths between 0.78 and 1.22 times, and all between 0.3 and 2.5. Another 70 weak scatterers, whose limit is under 5 µΩ·cm, gave 0.8 to 2.3 times, and 34 that were run with spin 0.2 to 1.9. In semimetals and other hosts with few carriers, 46 gave 0.1 to 3.3 times. That leaves out the cases that we call unresolved and ten whose guests lay in another place, and no larger amount was compared. The functionals share these errors, so their spread is no bound on them. This method narrowly passed its lab check on crystals. r²SCAN (or PBEsol, for three with moments) was off by a factor of 1.32 on average, where our limit for passing is 1.35, against the measured residual resistivities of 21 crystals with 2 to 26% of vacancies or solutes. It gave 0.6 to 1.3 times the measured value, but 3.5 times for one nitride whose perfect crystal is unstable. It put in the right order all ten pairs that differ only in amount, and whose measured values differ by over 20%. None had interstitials or exchanged atoms, and none was of NiAl, TiN, Ru, Mo, Rh or Ir."], "members": [{"member": "TaC (rock salt), with 5.8 for each 100 of all its sites, which is 12% of its C sites", "r²SCAN": 68.2, "PBEsol": 67.8, "LDA": 67.6}, {"member": "TiC (rock salt), with 5.8 for each 100 of all its sites, which is 12% of its C sites", "r²SCAN": 199.0, "PBEsol": 195.0, "LDA": 195.0}, {"member": "WC (WC type), with 5.9 for each 100 of all its sites, which is 12% of its C sites", "note": "In r²SCAN, PBEsol and LDA a higher range of η moves the value by over 20%.", "r²SCAN": 112.0, "PBEsol": 115.0, "LDA": 111.0}], "agreement": {"margin": 2.0, "all methods": {"on_each_member's_sign": {"agree": 3, "disagree": 0}, "on_each_pair's_order": {"agree": 3, "disagree": 0}}, "PBEsol against r²SCAN": {"on_each_member's_sign": {"agree": 3, "disagree": 0}, "on_each_pair's_order": {"agree": 3, "disagree": 0}, "mean_difference": -0.467, "mean_absolute_difference_as_percent_of_the_mean_size": 2.0, "mean_absolute_difference_in_changes_between_members_as_percent_of_their_mean_size": 5.4}, "LDA against r²SCAN": {"on_each_member's_sign": {"agree": 3, "disagree": 0}, "on_each_pair's_order": {"agree": 3, "disagree": 0}, "mean_difference": -1.87, "mean_absolute_difference_as_percent_of_the_mean_size": 1.5, "mean_absolute_difference_in_changes_between_members_as_percent_of_their_mean_size": 2.6}}}]}